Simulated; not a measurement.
{"formula": "K3VTe4", "space_group": "I-43m", "property": "refractive index and optical absorption", "method": {"name": "r²SCAN+rVV10 by independent particles, moved to HSE06's gap, without excitons, local fields, phonons or spin–orbit coupling", "program": "dft", "known_error": "In our tests on 54 crystals with direct gaps over 1.2 eV, it missed the refractive index measured below the gap by 3% on average, while Abbe numbers were about a quarter too high, and absorption near the edge was often only half the measured."}, "notes": ["If p, d or f levels of Te form a band edge, spin–orbit coupling mixes them, which can brighten a weak or forbidden transition, though not one that parity forbids.", "The onsets share the error of HSE06's gap. In our tests on 150 semiconductors to which it gave 1 to 4 eV, HSE06 missed the measured gap by 0.3 eV on average, and was up to about 1 eV too narrow in ionic ones.", "The remaining notes are on the crystal's structure and ground state.", "Without spin–orbit coupling, a narrow gap in r²SCAN+rVV10 of a compound of Sb, Te, Hg or Tl can be too wide as well as too narrow.", "With spin–orbit coupling a gap in r²SCAN+rVV10 is usually too narrow, so it needn't be nearer the real one than the gap without."], "caution": "Some of these results are doubtful; see the notes after them.", "structure": {"cell": {"a": 8.365}, "sites": [["K", "6b", 0, 0.5, 0.5], ["V", "2a", 0, 0, 0], ["Te", "8c", 0.1736, 0.1736, 0.1736]], "relaxed_in": "r²SCAN+rVV10", "starting_structure": "a calculated one, made by putting other elements into a structure from the Materials Project or the Crystallography Open Database and relaxing it with the learned potential PET-OMat"}, "values": {"refractive_index_at_long_wavelengths": 2.65, "electronic_permittivity": 7.04, "refractive_index_at_589_nm": 2.78, "abbe_number": null, "onset_of_direct_absorption_at_1_per_μm_eV": 1.3, "onset_above_band_gap_eV": 0.0, "onset_of_direct_absorption_at_10_per_μm_eV": 1.7, "direct_absorption_at_589_nm_per_μm": 25, "efficiency_of_an_ideal_solar_cell_0.5_μm_thick_by_direct_absorption_percent": 32.9}, "ground_state": {"method": "r²SCAN+rVV10", "program": "dft", "energy_above_hull_meV_per_atom": 51, "magnetic_order": "none"}, "notes_on_the_results": {"notes": ["Every transition is moved up by 0.58 eV, which makes the least direct gap 1.30 eV, as in HSE06. That is also its band gap.", "The transition across r²SCAN+rVV10's least direct gap, at H, is weak: its Kane energy 2|p|²/m is 0.65 eV, as a mean over polarisations. Several states lie at each end, and the Kane energy is summed over those at one end. The first transition at that point whose mean Kane energy is 1 eV or more lies 0.97 eV higher.", "Up to 8 eV, the mean ε₂, smoothed by 0.1 eV, has 6 peaks, of which the lowest in energy and the most prominent are 6.1 at 2.1 eV, 6.2 at 3.0 eV, 12 at 3.6 eV and 4.4 at 5.3 eV.", "Light of 589 nm lies above the direct gap, so the index there is the real part of a complex one, which we haven't tested and which can change fast with the wavelength. The index doesn't rise from 656 nm to 486, where it is 3.13 and 2.46, so it has no Abbe number.", "Sunlight (AM1.5G) offers 35.9 mA/cm² above the band gap of 1.30 eV, of which a film 500 nm thick on a mirror, with no reflection at its front, absorbs 35.7. With only the radiative loss of a perfect absorber with that gap, a film's efficiency would be 32.9%.", "Spin–orbit coupling, which is left out, narrows the least direct gap by 0.17 eV, and may move the onsets by as much.", "The remaining notes are on the crystal's structure and ground state.", "Another structure of this formula, one from Alexandria in space group Pnma, lies 34 meV per atom below the crystal."]}, "run_times": {"this_property": ["HSE06 single point (8 atoms, 4×4×4 k-mesh): 31 s on 16 vCPUs (Intel Xeon).", "r²SCAN+rVV10 single point with independent-particle optics (8 atoms, 5×5×5 k-mesh, 107 bands, k·p interpolation between the k-points): 55 s on 4 vCPUs (Intel Xeon).", "r²SCAN+rVV10 single point with independent-particle optics (8 atoms, 5×5×5 k-mesh, 1 k-point for the optics, 20 empty bands): 40 s on 4 vCPUs (Intel Xeon).", "Together these used 15 vCPU-minutes."]}}